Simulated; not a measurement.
{"material": "amorphous Ca₂La₂O₅ on GaN", "family": "amorphous insulators on GaN and silicon carbide", "design": {"channel": "GaN", "host": "La", "guest": "Ca", "share": 0.5, "nitrogen": 0}, "what": "one cell of amorphous Ca₂La₂O₅", "formula": "Ca22La22O55", "method": "Quenched from the melt with the learned potential PET-MAD, which also gave the vibrations, and relaxed with its cell in r²SCAN (our DFT code). The gap with vibrations is from one snapshot, so its difference from the gap at rest is noisy. A gap is at Γ. It passes over one filled level for every 20 anions, and up to as many empty ones that are spread over fewer than ten atoms. The optical permittivity is from r²SCAN in VASP.", "check_against_measurements": {"summary": "Barriers for holes were compared with 18 photoemission values from three groups, mostly of simple oxides on GaN. A change of insulator within one group's values was 0.63 eV off, against 1.03 eV for predicting no change, but among the metal oxides alone it was hardly better than predicting no change. Barriers for electrons failed the same check (1.6 eV off, no better than no change), and oxynitrides, the interface's own dipole and the other properties are unchecked.", "properties": {"barrier for holes": {"bar": "missed, with an error in a change of 0.63 eV, where 0.5 was allowed and predicting no change gives 1.03", "least_change_taken_as_resolved": "0.65 eV"}}, "failed": {"barrier for electrons": "an error in a change of 1.63 eV, against a bar of 0.50 and 1.60 for predicting no change"}}, "known_limit": "Against 12 measured cases on GaN and SiC, ten of this method's conduction edges were within about 0.8 eV, as often high as low. MgO's was about 3 eV too low, and that of an oxide of Al and Ti 1.5 eV too high. So a change in the barrier for electrons between insulators was no better than predicting none.", "caveats": ["By our own rule, a cell is partly crystallised if its cations' strongest Bragg peak is over half a perfect crystal's. Glassy ones have 0.15 to 0.4 of it, and some lie between.", "The hybrid's gaps of these glasses can miss those of real films by about 2 eV either way. Silica's is 9.9 eV against a measured 8.9 (Afanas'ev and Stesmans, 2000), and MgO's barriers on GaN are 2.3 eV for holes and 0.1 for electrons, against a measured 1.2 and 2.8 (Supardan and colleagues, 2019)."], "quench_ps": 13.8, "partly_crystallised": false, "density_g_cm3": 4.555, "optical_permittivity_zz": 3.697, "gap_ev": {"r2scan": 3.396, "hse06": 4.355, "dielectric_dependent_pbe0": 5.258, "dielectric_dependent_pbe0_with_vibrations": 5.172}, "cations": {"Ca": {"anions_around": 5.182, "median_bond_angstrom": 2.328}, "La": {"anions_around": 5.773, "median_bond_angstrom": 2.424}}, "largest_force_left_ev_angstrom": 0.044, "structure_from_learned_potential": {"lattice_angstrom": [[12.137, 0.0, 0.0], [0.0, 12.137, 0.0], [0.0, 0.0, 12.137]], "sites_fractional": [["O", 0.4201, 0.1455, 0.2439], ["La", 0.9246, 0.8017, 0.1389], ["O", 0.8748, 0.7395, 0.3125], ["O", 0.7143, 0.5825, 0.7631], ["Ca", 0.1334, 0.8675, 0.3427], ["La", 0.2335, 0.9918, 0.5692], ["O", 0.4558, 0.1228, 0.4855], ["Ca", 0.7147, 0.9303, 0.0312], ["O", 0.6707, 0.835, 0.8393], ["O", 0.8065, 0.1261, 0.9438], ["Ca", 0.7915, 0.3419, 0.3601], ["O", 0.7895, 0.1604, 0.328], ["La", 0.8319, 0.4884, 0.6335], ["O", 0.0438, 0.1672, 0.858], ["O", 0.9847, 0.5317, 0.5349], ["Ca", 0.2047, 0.0724, 0.1821], ["Ca", 0.0637, 0.3619, 0.5275], ["Ca", 0.7861, 0.9716, 0.3335], ["O", 0.3463, 0.0419, 0.7195], ["Ca", 0.4015, 0.9676, 0.341], ["O", 0.7332, 0.3654, 0.5316], ["O", 0.2112, 0.0479, 0.367], ["La", 0.7003, 0.7082, 0.3364], ["Ca", 0.3508, 0.2737, 0.1192], ["O", 0.4462, 0.6045, 0.3999], ["O", 0.5718, 0.0322, 0.9709], ["O", 0.9873, 0.3971, 0.0021], ["O", 0.5272, 0.8396, 0.6303], ["O", 0.9299, 0.3199, 0.6794], ["La", 0.6438, 0.4391, 0.1418], ["La", 0.7421, 0.6822, 0.941], ["O", 0.2462, 0.4042, 0.4858], ["Ca", 0.0001, 0.8003, 0.8323], ["O", 0.7575, 0.5268, 0.2879], ["O", 0.4974, 0.3942, 0.6309], ["O", 0.7401, 0.3045, 0.0714], ["La", 0.0857, 0.5575, 0.9897], ["O", 0.8573, 0.0615, 0.6532], ["O", 0.8387, 0.979, 0.1542], ["La", 0.017, 0.1437, 0.357], ["Ca", 0.579, 0.1635, 0.3333], ["Ca", 0.4489, 0.0293, 0.1048], ["Ca", 0.4131, 0.7339, 0.5341], ["O", 0.8971, 0.7548, 0.6734], ["O", 0.5029, 0.3418, 0.0275], ["O", 0.0766, 0.544, 0.1939], ["La", 0.2622, 0.5648, 0.3921], ["O", 0.6129, 0.0948, 0.7106], ["Ca", 0.3188, 0.4406, 0.6683], ["La", 0.2402, 0.1414, 0.8511], ["O", 0.5919, 0.3505, 0.3112], ["O", 0.727, 0.7615, 0.1163], ["O", 0.9789, 0.3513, 0.3571], ["La", 0.5749, 0.4648, 0.8013], ["O", 0.8759, 0.8985, 0.9328], ["O", 0.2769, 0.6255, 0.5988], ["O", 0.2548, 0.6555, 0.9971], ["La", 0.7048, 0.7495, 0.6491], ["Ca", 0.8329, 0.1641, 0.1461], ["O", 0.739, 0.8613, 0.4916], ["O", 0.6903, 0.6098, 0.5124], ["O", 0.6018, 0.5527, 0.9841], ["Ca", 0.9147, 0.9098, 0.5579], ["O", 0.0918, 0.9041, 0.1518], ["O", 0.1187, 0.6846, 0.4036], ["La", 0.2989, 0.223, 0.407], ["O", 0.3728, 0.8268, 0.884], ["Ca", 0.2902, 0.6839, 0.7994], ["La", 0.084, 0.6882, 0.6043], ["O", 0.9735, 0.9691, 0.3937], ["La", 0.9643, 0.5645, 0.3343], ["O", 0.1212, 0.1796, 0.5308], ["O", 0.3043, 0.1158, 0.0258], ["La", 0.4952, 0.9329, 0.8028], ["La", 0.8985, 0.297, 0.8859], ["O", 0.2461, 0.4144, 0.0527], ["Ca", 0.7484, 0.218, 0.6474], ["O", 0.215, 0.2583, 0.2522], ["La", 0.6247, 0.2117, 0.9397], ["O", 0.3129, 0.2759, 0.7521], ["O", 0.1097, 0.6502, 0.795], ["O", 0.0937, 0.8872, 0.6228], ["O", 0.3335, 0.9144, 0.1796], ["O", 0.7093, 0.3227, 0.8032], ["Ca", 0.0847, 0.3508, 0.1619], ["Ca", 0.0106, 0.1492, 0.6776], ["La", 0.3862, 0.5235, 0.0083], ["Ca", 0.593, 0.9818, 0.5308], ["O", 0.3074, 0.8594, 0.4609], ["Ca", 0.7733, 0.9976, 0.8024], ["La", 0.5694, 0.4627, 0.4669], ["O", 0.0204, 0.1608, 0.1589], ["O", 0.1245, 0.9325, 0.9054], ["O", 0.9364, 0.6809, 0.9854], ["La", 0.9956, 0.0316, 0.998], ["Ca", 0.4549, 0.195, 0.6601], ["O", 0.3931, 0.5316, 0.8219], ["La", 0.2444, 0.8431, 0.0273], ["O", 0.5921, 0.9728, 0.3377]]}, "structure_after_r2scan": {"lattice_angstrom": [[11.924, -0.117, 0.109], [-0.117, 12.37, 0.305], [0.109, 0.305, 11.916]], "sites_fractional": [["O", 0.4225, 0.1644, 0.2371], ["La", 0.9103, 0.805, 0.1511], ["O", 0.8497, 0.7283, 0.3217], ["O", 0.7217, 0.5746, 0.7679], ["Ca", 0.1321, 0.8744, 0.3357], ["La", 0.2311, 0.9942, 0.5697], ["O", 0.4293, 0.1197, 0.4886], ["Ca", 0.6978, 0.9125, 0.0285], ["O", 0.6586, 0.8256, 0.848], ["O", 0.8087, 0.109, 0.9364], ["Ca", 0.7807, 0.3348, 0.3543], ["O", 0.7795, 0.1483, 0.3401], ["La", 0.8174, 0.4735, 0.6329], ["O", 0.0437, 0.1756, 0.8719], ["O", 0.9863, 0.5391, 0.5335], ["Ca", 0.1914, 0.098, 0.1709], ["Ca", 0.0666, 0.3711, 0.5116], ["Ca", 0.7643, 0.9522, 0.354], ["O", 0.3499, 0.031, 0.7229], ["Ca", 0.3869, 0.9835, 0.3364], ["O", 0.7232, 0.3536, 0.5285], ["O", 0.2004, 0.0556, 0.3574], ["La", 0.6715, 0.6656, 0.2985], ["Ca", 0.3647, 0.3054, 0.1037], ["O", 0.4704, 0.6157, 0.3647], ["O", 0.5593, 0.0176, 0.9677], ["O", 0.0199, 0.4085, 0.9911], ["O", 0.4985, 0.8132, 0.6423], ["O", 0.9402, 0.3255, 0.6774], ["La", 0.6252, 0.4117, 0.1316], ["La", 0.7728, 0.6828, 0.9245], ["O", 0.2564, 0.4144, 0.4541], ["Ca", 0.0269, 0.8134, 0.8195], ["O", 0.7548, 0.5082, 0.2682], ["O", 0.4841, 0.3876, 0.6434], ["O", 0.7523, 0.2936, 0.0603], ["La", 0.1072, 0.5727, 0.9967], ["O", 0.8883, 0.0677, 0.6568], ["O", 0.8104, 0.965, 0.1632], ["La", 0.9936, 0.131, 0.3698], ["Ca", 0.5716, 0.1599, 0.3486], ["Ca", 0.4394, 0.0586, 0.0964], ["Ca", 0.4094, 0.7267, 0.4994], ["O", 0.8652, 0.7878, 0.7208], ["O", 0.5218, 0.3208, 0.9788], ["O", 0.0954, 0.5194, 0.204], ["La", 0.277, 0.5516, 0.2808], ["O", 0.6101, 0.0929, 0.714], ["Ca", 0.3058, 0.432, 0.643], ["La", 0.234, 0.1316, 0.8499], ["O", 0.5858, 0.3395, 0.3226], ["O", 0.7088, 0.7448, 0.1116], ["O", 0.9675, 0.3528, 0.3563], ["La", 0.5659, 0.4552, 0.8239], ["O", 0.8759, 0.8826, 0.9428], ["O", 0.2925, 0.6204, 0.6068], ["O", 0.2636, 0.6628, 0.1029], ["La", 0.6882, 0.7385, 0.6456], ["Ca", 0.8106, 0.1449, 0.1519], ["O", 0.729, 0.8959, 0.5407], ["O", 0.6816, 0.5953, 0.5142], ["O", 0.6233, 0.5505, 0.99], ["Ca", 0.9175, 0.9094, 0.5742], ["O", 0.0796, 0.9114, 0.1491], ["O", 0.1245, 0.6853, 0.3795], ["La", 0.2885, 0.2368, 0.3907], ["O", 0.3842, 0.7955, 0.9191], ["Ca", 0.3226, 0.6905, 0.7751], ["La", 0.1166, 0.6804, 0.5763], ["O", 0.9656, 0.9529, 0.3961], ["La", 0.9629, 0.5678, 0.3355], ["O", 0.1129, 0.1892, 0.5113], ["O", 0.3028, 0.1512, 0.0186], ["La", 0.4916, 0.9206, 0.8127], ["La", 0.9047, 0.3039, 0.8963], ["O", 0.4137, 0.4791, 0.1525], ["Ca", 0.7608, 0.2067, 0.643], ["O", 0.2133, 0.2805, 0.2218], ["La", 0.6374, 0.1887, 0.909], ["O", 0.2665, 0.2584, 0.7056], ["O", 0.1408, 0.6703, 0.8172], ["O", 0.0987, 0.8652, 0.6282], ["O", 0.3216, 0.9382, 0.1701], ["O", 0.7236, 0.3237, 0.7887], ["Ca", 0.0474, 0.344, 0.175], ["Ca", 0.0321, 0.1748, 0.6826], ["La", 0.4478, 0.6325, 0.0265], ["Ca", 0.5624, 0.9747, 0.5475], ["O", 0.2977, 0.8657, 0.462], ["Ca", 0.7882, 0.9644, 0.7869], ["La", 0.5561, 0.4543, 0.4682], ["O", 0.9998, 0.158, 0.1624], ["O", 0.1354, 0.9527, 0.9022], ["O", 0.9583, 0.6803, 0.0093], ["La", 0.9827, 0.0295, 0.9982], ["Ca", 0.4441, 0.1938, 0.6563], ["O", 0.4049, 0.554, 0.8636], ["La", 0.2326, 0.8437, 0.0411], ["O", 0.5737, 0.9723, 0.3574]]}, "run_times": ["r²SCAN and HSE06 on the channel's crystal in our DFT code (4 atoms): 11 s on 16 vCPUs (Intel Xeon).", "melt, quench and vibrations of the glass with PET-MAD, 6 runs (99 atoms): 1,906 to 2,664 s each on 4 vCPUs (AMD EPYC).", "r²SCAN relaxation of the glass in our DFT code, 6 runs (99 atoms): 201 to 595 s each on 16 vCPUs (AMD EPYC).", "levels of the glass in our DFT code, once with HSE06 and twice with dielectric-dependent PBE0, 6 runs (99 atoms): 333 to 953 s each on 16 vCPUs (AMD EPYC, Intel Xeon).", "melt and quench of the insulator on the channel with PET-MAD, 10 runs (285 atoms): 724 to 1,442 s each on 16 vCPUs (AMD EPYC, Intel Xeon).", "r²SCAN relaxation of the stack in our DFT code, 10 runs (375 atoms): 746 to 1,560 s each on 16 vCPUs (AMD EPYC, Intel Xeon)."]}